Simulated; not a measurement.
{"formula": "Y2ZrAlN", "space_group": "P4/mmm", "property": "optical response and colour of a metal", "method": {"name": "r²SCAN", "program": "dft", "known_error": "In our tests on 21 metals, its reflectance near 633 nm missed the measured one by 4 percentage points in the median, but by 19 to 28 in copper, TiN and AuAl₂, and in an earlier test by 38 in VN."}, "notes": ["The spectrum is that of independent particles, without local fields or spin–orbit coupling. The free electrons' damping isn't calculated, but taken as 0.1 eV. The transitions between bands are smeared by 0.1 eV, and their lifetimes, which would smooth peaks and dips, are left out.", "A reflectance is a flat surface's at normal incidence, and the colour is that of its mirror reflection in daylight. They and ε are means over polarisations. The film is free-standing and has that mean ε, and the sunlight is AM1.5G. The sphere is far smaller than the wavelength, and a value for a range is a mean over photon energy.", "The lowest plasmon is taken as the first energy at which ε₁ rises through zero with an ε₂ under 2, or under 5 if that zero is sharp. The strongest peak of energy loss can lie far higher. Over 8 eV ε₁ often grazes zero, so the plasmon can be many eV wide, and another zero could have counted. Its energy hasn't been tested against measurement."], "values": {"unscreened_plasma_energy_of_free_electrons_eV": 3.96, "least_unscreened_plasma_energy_over_polarisations_eV": 3.78, "polarisation_of_plasmon_and_onset": "none, as they are those of the mean ε", "lowest_plasmon_eV": 14.15, "interband_onset_eV": null, "reflectance_percent": {"450 nm": 53, "550 nm": 54, "633 nm": 55, "650 nm": 54}, "permittivity_at_633_nm": {"ε1": 7.5, "ε2": 27}, "interband_ε2": {"0.5 eV": 1.1, "0.75 eV": 3.5, "1 eV": 5.4, "1.25 eV": 12, "1.5 eV": 18, "2 eV": 26, "3 eV": 14, "5 eV": 5.8}, "colour_CIELAB": {"L*": 79, "a*": -1, "b*": 0, "C*": 1}, "sunlight_absorbed_by_an_opaque_piece_percent": 49, "daylight_through_a_10_nm_film_percent": 19, "width_of_hyperbolic_range_eV": 0.0, "absorption_of_a_small_sphere_in_water_um2_per_um3": {"400 to 700 nm": 14, "700 to 1350 nm": 3.7}, "mean_interband_ε2_from_800_to_2500_nm": 8.0}, "structure": {"cell": {"a": 4.756, "c": 4.471}, "sites": [["Y", "2e", 0, 0.5, 0.5], ["Zr", "1a", 0, 0, 0], ["Al", "1c", 0.5, 0.5, 0], ["N", "1b", 0, 0, 0.5]], "relaxed_in": "r²SCAN", "starting_structure": "a calculated one from the Alexandria database"}, "ground_state": {"method": "r²SCAN", "program": "dft", "energy_above_hull_meV_per_atom": 88, "magnetic_order": "none"}, "notes_on_the_results": {"notes": ["The free electrons' plasma energy is 3.96 eV (4.0 across c and 3.8 along c). The mean ε₁ first rises through zero at 0.82 eV, but with an ε₂ of 6.7 that is too damped to count as a plasmon. The lowest zero that is sharp, or has little loss, is the plasmon at 14.15 eV.", "Up to 8 eV, the mean ε₂ of the transitions between bands has a local peak of 27 at 1.9 eV. It is already over 1 at 0.3 eV, the lowest energy that is looked at, so no onset is given. A clear window, in which it stays under 1 just above the plasmon, is looked for only where the plasmon lies under 5 eV.", "At 633 nm, depending on the polarisation, it reflects 53% across c and 58% along c, a contrast of 6 points by the unrounded values.", "Between 0.5 and 5 eV, a small sphere of it in water absorbs with its most prominent peak at 3.56 eV, where its cross-section for each volume is 49 μm² per μm³ and ε is −2.3 + 6.6i for the polarisation that absorbs most. By 5 eV that cross-section has risen further, to 82. The sphere's plasmon needs ε₁ near −3.5 and a small ε₂.", "From 5.48 eV to 6.33 eV, ε₁ is negative for one polarisation and positive for another, and that is the widest of several such stretches. But to count as hyperbolic it has to be larger in size than ε₂ in both, and no such range is 0.05 eV wide. Within that stretch it comes nearest at 5.93 eV, where ε is −0.87 + 5.2i across c and 1.1 + 6.4i along c."]}, "run_times": {"this_property": ["r²SCAN single point with independent-particle optics (5 atoms, 588 k-points, 294-point k-mesh for the optics, 67 bands, k·p interpolation between the k-points): 30 s on 4 vCPUs (AMD EPYC)."]}}